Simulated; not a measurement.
{"formula": "Sr6Nb7O21", "space_group": "R-3", "property": "plasma frequency and Fermi velocity", "method": {"name": "r²SCAN", "program": "The DFT code and BoltzTraP2 26.3.1", "known_error": "In our tests on 28 metals, its plasma frequencies missed the measured ones by 13% in the median and were mostly too high, most of all in the magnets Fe and FeSn, at 1.7 and 2.6 times the measured."}, "notes": ["BoltzTraP2 interpolated the bands from 1853 irreducible k-points. The sums over the Fermi surface are at 300 K, without spin–orbit coupling. The plasma frequency is Drude's, unscreened. All electrons are taken to have one mean free path λ, which isn't calculated. Correlations that make electrons heavier are left out."], "values": {"plasma_frequency_eV": 3.73, "rms_fermi_velocity_1e5_m_per_s": 5.72, "resistivity_times_mean_free_path_1e-16_ohm_m2": 20.7, "lowest_plasma_frequency_eV": 3.68, "highest_plasma_frequency_eV": 3.76, "resistivity_times_mean_free_path_along_best_axis_1e-16_ohm_m2": 20.2, "resistivity_times_mean_free_path_along_worst_axis_1e-16_ohm_m2": 21.6}, "structure": {"cell": {"a": 15.024, "c": 6.953}, "sites": [["Sr", "18f", 0.0463, 0.2347, 0.1708], ["Nb", "3a", 0, 0, 0], ["Nb", "18f", 0.0471, 0.2364, 0.6667], ["O", "9d", 0.5, 0, 0.5], ["O", "18f", 0.0255, 0.1224, 0.8411], ["O", "18f", 0.0247, 0.6205, 0.8292], ["O", "18f", 0.0745, 0.8533, 0.4977]], "relaxed_in": "r²SCAN", "starting_structure": "a calculated one from the Materials Project"}, "ground_state": {"method": "r²SCAN", "program": "dft", "energy_above_hull_meV_per_atom": 4, "magnetic_order": "none"}, "notes_on_the_results": {"notes": ["The plasma frequency is 3.76 eV in the ab plane and 3.68 along c, with a root mean square of 3.73. On their own k-mesh, these sums have 0.22 states per eV and atom at the Fermi level.", "The resistivity times λ is 20.2 × 10⁻¹⁶ Ω m² in the ab plane and 21.6 along c, with a harmonic mean of 20.7.", "The remaining notes are on the crystal's structure and ground state.", "The ground state's Fermi level lies about 0.9 eV above a gap of about 2.7 eV, with 5 electrons between them for every 34 atoms."]}, "run_times": {"this_property": ["r²SCAN single point with band energies, 9 runs (34 atoms, 112 k-points): from 17 s (bands at 32 k-points) to 2.5 min (bands at 926 k-points) on 16 vCPUs (AMD EPYC), summing to 12 min.", "r²SCAN single point with band energies (34 atoms, 112 k-points, bands at 320 k-points): 5 s on one H100 GPU.", "BoltzTraP2, band interpolation and Boltzmann transport, 5 runs (34 atoms): from 3 s (6 bands, 32 irreducible k-points) to 15 s (7 bands, 1,853 irreducible k-points) on 4 vCPUs (Intel Xeon), summing to 28 s.", "Together these used 3.2 vCPU-hours and 5 s of an H100."]}}